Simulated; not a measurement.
{"reaction": "Sc(NH2)3 → Sc(NH2)2 + NH2", "what": "Loss of NH2 from triamidoscandium as a radical, in the gas", "ligands": {"NH2": "amido"}, "about": "Each species is calculated as one uncharged molecule in vacuum, in its lowest form found, whatever its form in a real solid, liquid or vapour. Molecules are chosen to fill series, and some have never been made.", "series": ["Loss of NH2 from M(NH2)3 as a radical, in the gas", "Loss of X from ScX3 as a radical, in the gas", "Loss of NH2 from Sc(NH2)Z2 as a radical, in the gas"], "method": {"program": "The DFT code, in Gaussian basis sets, with all electrons and scalar relativity (X2C).", "structures": "Shapes, conformers and spins were searched with the learned potential OrbMol-v2. The lowest few of each spin were then relaxed in PBE0-D3(BJ), which also gave the harmonic vibrations. That used x2c-TZVPPall on C and H, and the energies' basis on other atoms.", "energies": "Single points on those structures, each with a search for lower electronic states, in x2c-TZVPPall (quadruple zeta from K on) with added diffuse functions, and with no counterpoise correction. Open shells are unrestricted, and so is a singlet where that lowers it. Each species has the spin that is lowest in ωB97M-V, which is the main method. ωB97M(2) is a double hybrid. Its second-order term can fail badly for a partly filled d shell, above all in the first row.", "CCSD(T)": "On restricted Hartree–Fock orbitals, in x2c-TZVPPall, plus MP2's change on going to x2c-QZVPPall with added diffuse functions. Hf to Hg instead have cc-pwCVTZ-PP and cc-pwCVQZ-PP, with core potentials. The valence is correlated, with any shells just under it, and the rest is frozen. It isn't extrapolated to a complete basis.", "thermal_terms": "An ideal gas at 1 bar, of rigid rotors with PBE0-D3(BJ)'s unscaled harmonic vibrations. The entropy of modes under about 100 cm⁻¹ is damped by Grimme's formula. Only one conformer counts, so entropies and free energies of floppy molecules are rough. All the methods share these terms, and the spin–orbit shift.", "charges_and_bond_orders": "Intrinsic charges and spin populations come from the DFT code's own form of intrinsic atomic orbitals, and bond orders are Wiberg–Mayer indices in similar orbitals.", "spin_orbit_coupling": "Only degenerate radicals' first-order lowering is counted, from their PBE0 orbitals, or for a free atom from the DFT code's built-in PBE atom."}, "check_against_measurements": "This reaction counts as unchecked, as the check had too few cases like it. On 30 measured transition metals' bond enthalpies (nearly all to F, Cl or methyl, and none of them to Zr or Hf), ωB97M-V is off by a mean of 18 kJ/mol (4.8%), and passes the marks that were set beforehand.", "check_of_the_search": "Of 139 random reactions that were searched again, with 2.5 times the effort and other random starts, 0 of 263 species and 2 of 32 saddles came out over 4 kJ/mol lower. The largest fall in a barrier was 41 kJ/mol (13%). The reaction enthalpies moved by a mean of 0.1 kJ/mol (0.04%). That leaves out 1 whose repeat hadn't ended.", "products_less_reactants": {"enthalpy_at_298_K_kJ_per_mol": {"ωB97M-V": 429.4, "PBE0-D3(BJ)": 412.5, "r²SCAN-D4": 411.6, "ωB97M(2)": 423.0, "CCSD(T)": 432.7}, "agreement": "The 5 values agree on its sign. They span 21 kJ/mol, or 5% of ωB97M-V's.", "its_parts_kJ_per_mol": {"ωB97M-V electronic energy": 441.0, "spin–orbit shift": 0.0, "PBE0-D3(BJ) zero-point energy": -15.6, "heating to 298 K": 4.1}, "PBE0-D3(BJ)_entropy_at_298_K_J_per_mol_K": 165, "ωB97M-V_Gibbs_energy_at_1_bar_kJ_per_mol": {"298 K": 380, "500 K": 347, "700 K": 315}, "D3(BJ)_dispersion's_part_of_PBE0's_value_kJ_per_mol": 4.6}, "the_broken_bond_in_PBE0-D3(BJ)": {"ligand": "NH2", "distances_Å": {"Sc–N": 1.994}, "bond_order": 0.95, "relaxed_force_constant_N_per_m": 265, "ligand's_intrinsic_charge_e": -0.47, "ligand's_Bader_charge_e": -0.68, "electronic_energy_to_part_the_unrelaxed_fragments_kJ_per_mol": 427, "their_relaxation_afterwards_kJ_per_mol": {"the rest": -2, "the ligand": -1}}, "ceilings_on_the_rate": {"method": "A rough ceiling, as no path was searched: the equilibrium constant, times the rate at which the two products would rejoin if every collision of hard spheres 5 Å across did so, and at most kT/h. A barrier to rejoining, a change of spin or the need to line up makes the real rate lower, perhaps by powers of ten. It's the forward rate alone, in the high-pressure limit, so a small molecule at a reactor's pressure can be far slower, and a surface far faster. The rates aren't checked against measurements, and an error of 10 kJ/mol changes one 8-fold at 300 °C. The methods share their entropies, whose error can be tenfold too, and isn't in the spread.", "200 °C": {"log10_of_the_rate_per_s": {"ωB97M-V": -28.8, "PBE0-D3(BJ)": -26.9, "r²SCAN-D4": -26.8, "ωB97M(2)": -28.1, "CCSD(T)": -29.1}, "spread_across_methods_in_powers_of_ten": 2.3, "in_ωB97M-V": {"set_by": "the products' parting", "ΔH_kJ_per_mol": 428, "log10_of_the_prefactor_of_exp(−ΔH/RT)_per_s": 18.5}}, "300 °C": {"log10_of_the_rate_per_s": {"ωB97M-V": -20.6, "PBE0-D3(BJ)": -19.0, "r²SCAN-D4": -18.9, "ωB97M(2)": -20.0, "CCSD(T)": -20.9}, "spread_across_methods_in_powers_of_ten": 1.9, "in_ωB97M-V": {"set_by": "the products' parting", "ΔH_kJ_per_mol": 427, "log10_of_the_prefactor_of_exp(−ΔH/RT)_per_s": 18.3}}, "400 °C": {"log10_of_the_rate_per_s": {"ωB97M-V": -14.8, "PBE0-D3(BJ)": -13.5, "r²SCAN-D4": -13.4, "ωB97M(2)": -14.3, "CCSD(T)": -15.1}, "spread_across_methods_in_powers_of_ten": 1.6, "in_ωB97M-V": {"set_by": "the products' parting", "ΔH_kJ_per_mol": 426, "log10_of_the_prefactor_of_exp(−ΔH/RT)_per_s": 18.2}}}, "species": [{"species": "Sc(NH2)3", "name": "triamidoscandium", "formula": "H6N3Sc", "spin": "singlet", "starts_relaxed": {"by the learned potential": 32, "by DFT, until clearly higher": 1}, "in_PBE0-D3(BJ)": {"bonds_to_the_centre": [{"ligand": "NH2", "count": 3, "distances_Å": {"Sc–N": 1.994}, "bond_order": 0.95, "relaxed_force_constant_N_per_m": 265, "ligand's_intrinsic_charge_e": -0.47}], "angles_degrees": {"N–Sc–N": [120]}, "centre's_charge_e": {"intrinsic": 1.4, "Bader": 2.03}, "dipole_moment_D": 0.0, "highest_filled_level_eV": -6.69, "orbital_gap_eV": 5.59, "zero_point_energy_kJ_per_mol": 190.9, "entropy_at_298_K_J_per_mol_K": 343, "strongest_harmonic_infrared_bands_[cm⁻¹,km/mol]": [[488, 484], [667, 579], [1541, 113], [3546, 39], [3633, 20]], "atoms_Å": "Sc 0.000 0.000 0.000; N 1.459 0.567 -1.235; H 2.456 0.504 -1.067; H 1.346 0.975 -2.154; N 0.449 -0.782 1.779; H 1.375 -0.933 2.157; H -0.207 -1.097 2.482; N -1.907 0.222 -0.540; H -2.249 0.604 -1.412; H -2.722 -0.028 0.006"}}, {"species": "Sc(NH2)2", "name": "diamidoscandium", "formula": "H4N2Sc", "spin": "doublet", "⟨S²⟩_in_ωB97M-V": 0.751, "starts_relaxed": {"by the learned potential": 32, "by DFT, until clearly higher": 5}, "in_PBE0-D3(BJ)": {"bonds_to_the_centre": [{"ligand": "NH2", "count": 2, "distances_Å": {"Sc–N": 1.962}, "bond_order": 1.03, "relaxed_force_constant_N_per_m": 282, "ligand's_intrinsic_charge_e": -0.43}], "angles_degrees": {"N–Sc–N": [121]}, "centre's_charge_e": {"intrinsic": 0.85, "Bader": 1.34}, "centre's_intrinsic_spin_population": 1.01, "dipole_moment_D": 0.42, "highest_filled_level_eV": -4.16, "orbital_gap_eV": 2.63, "zero_point_energy_kJ_per_mol": 124.9, "entropy_at_298_K_J_per_mol_K": 313, "strongest_harmonic_infrared_bands_[cm⁻¹,km/mol]": [[458, 162], [642, 77], [656, 138], [1530, 106], [3632, 42]], "atoms_Å": "Sc 0.000 0.000 0.000; N -0.369 -0.175 -1.919; H 0.328 -0.039 -2.644; H -1.240 -0.405 -2.379; N -1.415 -0.283 1.330; H -2.385 -0.523 1.181; H -1.274 -0.204 2.331"}}, {"species": "NH2", "name": "aminyl radical", "formula": "H2N", "smiles": "[NH2]", "spin": "doublet", "⟨S²⟩_in_ωB97M-V": 0.753}], "run_times": ["search over shapes, conformers and spins, with the learned potential OrbMol-v2, 3 runs (3 to 10 atoms): 13 to 65 s each on 4 vCPUs (AMD EPYC).", "PBE0-D3(BJ) relaxations and vibrations, in the DFT code, 3 runs (3 to 10 atoms): 11 to 553 s each on 4 vCPUs (AMD EPYC).", "single points in four functionals, with PBE0's charges and bond orders, in the DFT code, 3 runs (3 to 10 atoms): 13 to 148 s each on 4 vCPUs (AMD EPYC).", "CCSD(T) in a triple-zeta basis, and MP2 in a quadruple-zeta one, in the DFT code, 2 runs (7 to 10 atoms): 41 to 68 s each on 8 vCPUs (AMD EPYC).", "CCSD(T) in a triple-zeta basis, and MP2 in a quadruple-zeta one, in the DFT code (3 atoms): 6 s on 4 vCPUs (AMD EPYC).", "PBE0-D3(BJ) single points of the two unrelaxed fragments, in the DFT code (7 atoms): 14 s on 4 vCPUs (AMD EPYC)."]}